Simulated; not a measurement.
{"formula": "Rb3Ac2UTe6", "space_group": "C2/m", "property": "Bader charges", "method": {"name": "r²SCAN+rVV10, with Bader's analysis of the density", "program": "our DFT code", "known_error": "In our tests on over 100 crystals, our DFT code's and VASP's mean charges of an element differed by 0.01 e in the median, and by about 0.3 e at most, in perchlorates, where our DFT code's match a calculation with all the electrons."}, "notes": ["A Bader charge is not an oxidation state: in a salt it's usually smaller, and in an alloy it also counts how the atoms share the space.", "Our own script averages the atoms' charges, and gives any maximum of the density on a bond between two like atoms of a non-metal or metalloid to those atoms.", "The values leave out spin–orbit coupling.", "The remaining notes are on the crystal's structure and ground state.", "A partly filled 5f shell has several states in r²SCAN, and a calculation can end in one that is up to 0.1 eV per atom above the lowest, with another gap and another ranking of the magnetic orders.", "The ground state's moments on uranium are the spins alone, without the orbital moments that spin–orbit coupling brings. The real moments on uranium, and their order, may be quite different, or they may vanish.", "With moments on an open 5f shell, the gap in r²SCAN+rVV10 was typically one to two thirds of HSE06's in our tests, both without spin–orbit coupling, which may narrow them.", "With spin–orbit coupling a gap in r²SCAN+rVV10 is usually too narrow, so it needn't be nearer the real one than the gap without.", "r²SCAN+rVV10 can choose the wrong magnetic order, or give one to a crystal that really has none."], "caution": "The crystal's structure or ground state is in some doubt; see the notes after the results.", "structure": {"cell": {"a": 8.276, "b": 14.336, "c": 8.879, "beta": 108.13}, "sites": [["Rb", "2a", 0, 0, 0], ["Rb", "4g", 0, 0.3305, 0], ["Ac", "4h", 0, 0.1663, 0.5], ["U", "2d", 0, 0.5, 0.5], ["Te", "4i", 0.2492, 0, 0.7144], ["Te", "8j", 0.2324, 0.3386, 0.7134]], "relaxed_in": "r²SCAN+rVV10", "starting_structure": "a calculated one from the Alexandria database"}, "values": {"mean_charges_e": {"Rb": 0.78, "Ac": 1.92, "U": 1.74, "Te": -1.32}, "mean_basin_volumes_Å3": {"Rb": 30.4, "Ac": 27.8, "U": 25.3, "Te": 54.8}}, "ground_state": {"method": "r²SCAN+rVV10", "program": "our DFT code", "energy_above_hull_meV_per_atom": 4, "magnetic_order": "ferromagnetic", "kind_of_order_is_decided_in_this_method": false}, "notes_on_the_results": {"notes": ["The remaining notes are on the crystal's structure and ground state.", "The magnetic order is undecided, since the lowest states are too close to rank with confidence. The spins lie 8.3 Å or more apart and hardly couple, so they would be paramagnetic at all but the lowest temperatures.", "The gap depends on the order: in r²SCAN+rVV10 and on the same k-points, another state, with opposed spins and no net moment, has a gap that is 0.09 eV wider."]}, "run_times": {"this_property": ["Our DFT code, r²SCAN+rVV10 single point with Bader charges (12 atoms, 96 k-points, spin-polarised): 74 s on 16 vCPUs (AMD EPYC)."]}}